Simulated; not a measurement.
{"material": "amorphous Dy₀.₇Al₀.₃O₁.₅ on 4H-SiC", "family": "amorphous insulators on GaN and silicon carbide", "design": {"channel": "4H-SiC", "host": "Dy", "guest": "Al", "share": 0.3, "nitrogen": 0}, "what": "one periodic stack of amorphous Dy₀.₇Al₀.₃O₁.₅ and 4H-SiC(0001), with two interfaces", "formula": "Al12Dy28C120H24O72Si120", "method": "Quenched from the melt with the learned potential PET-MAD, and partly relaxed in r²SCAN (our DFT code) with the channel's inner planes held. The barriers use this stack's line-up, HSE06 edges for the channel, and dielectric-dependent PBE0 edges for the vibrating glass. The channel is two mirrored halves, whose backs are capped with hydrogen and face each other across a gap.", "check_against_measurements": {"summary": "Barriers for holes were compared with 18 photoemission values from three groups, mostly of simple oxides on GaN. A change of insulator within one group's values was 0.63 eV off, against 1.03 eV for predicting no change, but among the metal oxides alone it was hardly better than predicting no change. Barriers for electrons failed the same check (1.6 eV off, no better than no change), and oxynitrides, the interface's own dipole and the other properties are unchecked.", "properties": {"barrier for holes": {"bar": "missed, with an error in a change of 0.63 eV, where 0.5 was allowed and predicting no change gives 1.03", "least_change_taken_as_resolved": "0.65 eV"}}, "failed": {"barrier for electrons": "an error in a change of 1.63 eV, against a bar of 0.50 and 1.60 for predicting no change"}}, "known_limit": "Against 12 measured cases on GaN and SiC, ten of this method's conduction edges were within about 0.8 eV, as often high as low. MgO's was about 3 eV too low, and that of an oxide of Al and Ti 1.5 eV too high. So a change in the barrier for electrons between insulators was no better than predicting none. Where our DFT code holds a lanthanide's 4f shell in the core, it uses pslibrary's PAW files with an added f projector. That projector was set by agreement with VASP, so a repeat in VASP isn't wholly independent.", "caveats": ["The learned potential treated Dy as Y. DFT has Dy with its 4f shell in the core, so the edges leave out any 4f levels.", "By our own rule, a cell is partly crystallised if its cations' strongest Bragg peak is over half a perfect crystal's. Glassy ones have 0.15 to 0.4 of it, and some lie between.", "The hybrid's gaps of these glasses can miss those of real films by about 2 eV either way. Silica's is 9.9 eV against a measured 8.9 (Afanas'ev and Stesmans, 2000), and MgO's barriers on GaN are 2.3 eV for holes and 0.1 for electrons, against a measured 1.2 and 2.8 (Supardan and colleagues, 2019)."], "quench_ps": 13.8, "partly_crystallised": false, "strongest_bragg_peak_of_the_cations": 0.2, "barriers_ev": {"electrons": -0.231, "holes": 3.122}, "r2scan_gap_at_one_k_point_ev": 1.974, "largest_force_left_ev_angstrom": 0.059, "structure_from_learned_potential": {"lattice_angstrom": [[9.228, 5.328, 0.0], [-9.228, 5.328, 0.0], [0.0, 0.0, 46.111]], "sites_fractional": [["Si", 0.9994, 0.5005, 0.5918], ["Si", 0.1655, 0.8338, 0.5947], ["Si", 0.0045, 0.0069, 0.5959], ["Si", 0.1618, 0.3382, 0.5945], ["Si", 0.3343, 0.6703, 0.5948], ["Si", 0.3342, 0.1669, 0.5944], ["Si", 0.4926, 0.4936, 0.595], ["Si", 0.6706, 0.833, 0.5956], ["Si", 0.4958, 0.9957, 0.594], ["Si", 0.6667, 0.3361, 0.5922], ["Si", 0.834, 0.6683, 0.5921], ["Si", 0.8304, 0.1647, 0.5966], ["C", 0.1675, 0.668, 0.5804], ["C", 0.3318, 0.9997, 0.5804], ["C", 0.1691, 0.1723, 0.5815], ["C", 0.331, 0.5022, 0.581], ["C", 0.5027, 0.8334, 0.5811], ["C", 0.4989, 0.3327, 0.5802], ["C", 0.6631, 0.6631, 0.5811], ["C", 0.8348, 0.0014, 0.5818], ["C", 0.6643, 0.1654, 0.5817], ["C", 0.8332, 0.5013, 0.5789], ["C", 0.0009, 0.8375, 0.5809], ["C", 0.9944, 0.3309, 0.5805], ["Si", 0.1673, 0.6671, 0.5396], ["Si", 0.3329, 0.9999, 0.5397], ["Si", 0.1669, 0.1676, 0.5402], ["Si", 0.3329, 0.5006, 0.54], ["Si", 0.5006, 0.8332, 0.54], ["Si", 0.4995, 0.3332, 0.5395], ["Si", 0.6655, 0.666, 0.54], ["Si", 0.8336, 0.0004, 0.5405], ["Si", 0.6663, 0.166, 0.5401], ["Si", 0.8332, 0.5002, 0.5387], ["Si", 0.0005, 0.8347, 0.5399], ["Si", 0.9988, 0.3321, 0.5397], ["C", 0.1667, 0.5, 0.5262], ["C", 0.3333, 0.8333, 0.5262], ["C", 0.1667, 1.0, 0.5262], ["C", 0.3333, 0.3333, 0.5262], ["C", 0.5, 0.6667, 0.5262], ["C", 0.5, 0.1667, 0.5262], ["C", 0.6667, 0.5, 0.5262], ["C", 0.8333, 0.8333, 0.5262], ["C", 0.6667, 1.0, 0.5262], ["C", 0.8333, 0.3333, 0.5262], ["C", 0.0, 0.6667, 0.5262], ["C", 0.0, 0.1667, 0.5262], ["Si", 0.1667, 0.5, 0.4851], ["Si", 0.3333, 0.8333, 0.4851], ["Si", 0.1667, 1.0, 0.4851], ["Si", 0.3333, 0.3333, 0.4851], ["Si", 0.5, 0.6667, 0.4851], ["Si", 0.5, 0.1667, 0.4851], ["Si", 0.6667, 0.5, 0.4851], ["Si", 0.8333, 0.8333, 0.4851], ["Si", 0.6667, 1.0, 0.4851], ["Si", 0.8333, 0.3333, 0.4851], ["Si", 0.0, 0.6667, 0.4851], ["Si", 0.0, 0.1667, 0.4851], ["C", 0.1667, 0.6667, 0.4714], ["C", 0.3333, 0.0, 0.4714], ["C", 0.1667, 0.1667, 0.4714], ["C", 0.3333, 0.5, 0.4714], ["C", 0.5, 0.8333, 0.4714], ["C", 0.5, 0.3333, 0.4714], ["C", 0.6667, 0.6667, 0.4714], ["C", 0.8333, 0.0, 0.4714], ["C", 0.6667, 0.1667, 0.4714], ["C", 0.8333, 0.5, 0.4714], ["C", 0.0, 0.8333, 0.4714], ["C", 0.0, 0.3333, 0.4714], ["Si", 0.1667, 0.6667, 0.4305], ["Si", 0.3333, 0.0, 0.4305], ["Si", 0.1667, 0.1667, 0.4305], ["Si", 0.3333, 0.5, 0.4305], ["Si", 0.5, 0.8333, 0.4305], ["Si", 0.5, 0.3333, 0.4305], ["Si", 0.6667, 0.6667, 0.4305], ["Si", 0.8333, 0.0, 0.4305], ["Si", 0.6667, 0.1667, 0.4305], ["Si", 0.8333, 0.5, 0.4305], ["Si", 0.0, 0.8333, 0.4305], ["Si", 0.0, 0.3333, 0.4305], ["C", 1.0, 0.5, 0.417], ["C", 0.1667, 0.8333, 0.417], ["C", 0.0, 0.0, 0.417], ["C", 0.1667, 0.3333, 0.417], ["C", 0.3333, 0.6667, 0.417], ["C", 0.3333, 0.1667, 0.417], ["C", 0.5, 0.5, 0.417], ["C", 0.6667, 0.8333, 0.417], ["C", 0.5, 1.0, 0.417], ["C", 0.6667, 0.3333, 0.417], ["C", 0.8333, 0.6667, 0.417], ["C", 0.8333, 0.1667, 0.417], ["Si", 1.0, 0.5, 0.3759], ["Si", 0.1667, 0.8333, 0.3759], ["Si", 0.0, 0.0, 0.3759], ["Si", 0.1667, 0.3333, 0.3759], ["Si", 0.3333, 0.6667, 0.3759], ["Si", 0.3333, 0.1667, 0.3759], ["Si", 0.5, 0.5, 0.3759], ["Si", 0.6667, 0.8333, 0.3759], ["Si", 0.5, 1.0, 0.3759], ["Si", 0.6667, 0.3333, 0.3759], ["Si", 0.8333, 0.6667, 0.3759], ["Si", 0.8333, 0.1667, 0.3759], ["C", 0.1667, 0.6667, 0.3622], ["C", 0.3333, 0.0, 0.3622], ["C", 0.1667, 0.1667, 0.3622], ["C", 0.3333, 0.5, 0.3622], ["C", 0.5, 0.8333, 0.3622], ["C", 0.5, 0.3333, 0.3622], ["C", 0.6667, 0.6667, 0.3622], ["C", 0.8333, 0.0, 0.3622], ["C", 0.6667, 0.1667, 0.3622], ["C", 0.8333, 0.5, 0.3622], ["C", 0.0, 0.8333, 0.3622], ["C", 0.0, 0.3333, 0.3622], ["H", 0.1667, 0.6667, 0.339], ["H", 0.3333, 0.0, 0.339], ["H", 0.1667, 0.1667, 0.339], ["H", 0.3333, 0.5, 0.339], ["H", 0.5, 0.8333, 0.339], ["H", 0.5, 0.3333, 0.339], ["H", 0.6667, 0.6667, 0.339], ["H", 0.8333, 0.0, 0.339], ["H", 0.6667, 0.1667, 0.339], ["H", 0.8333, 0.5, 0.339], ["H", 0.0, 0.8333, 0.339], ["H", 0.0, 0.3333, 0.339], ["Si", 0.0025, 0.507, 0.9999], ["Si", 0.1693, 0.8381, 0.999], ["Si", 0.006, 0.0071, 0.0006], ["Si", 0.1598, 0.3348, 0.0018], ["Si", 0.3372, 0.671, 0.9964], ["Si", 0.3325, 0.1751, 0.0003], ["Si", 0.5056, 0.5039, 0.9986], ["Si", 0.6643, 0.8355, 0.0022], ["Si", 0.4975, 0.0043, 0.9987], ["Si", 0.6698, 0.3353, 0.9985], ["Si", 0.8366, 0.6682, 0.0005], ["Si", 0.8292, 0.1635, 0.9992], ["C", 0.1714, 0.6715, 0.0124], ["C", 0.3328, 0.0058, 0.0129], ["C", 0.1676, 0.1726, 0.0149], ["C", 0.3355, 0.5029, 0.0117], ["C", 0.4975, 0.8367, 0.0133], ["C", 0.5036, 0.3376, 0.013], ["C", 0.6686, 0.6686, 0.0135], ["C", 0.8345, 0.0012, 0.014], ["C", 0.665, 0.1673, 0.0128], ["C", 0.8344, 0.502, 0.0136], ["C", 0.0024, 0.836, 0.0134], ["C", 0.9943, 0.3354, 0.0138], ["Si", 0.1681, 0.6677, 0.0539], ["Si", 0.3333, 0.0009, 0.0542], ["Si", 0.1669, 0.1675, 0.0552], ["Si", 0.3342, 0.5011, 0.0538], ["Si", 0.4987, 0.8339, 0.0543], ["Si", 0.5008, 0.3342, 0.0542], ["Si", 0.6668, 0.6664, 0.0546], ["Si", 0.8337, 0.0005, 0.0547], ["Si", 0.6662, 0.1667, 0.0541], ["Si", 0.8335, 0.5, 0.0545], ["Si", 0.0005, 0.8336, 0.0545], ["Si", 0.9984, 0.3336, 0.0546], ["C", 0.1667, 0.5, 0.0681], ["C", 0.3333, 0.8333, 0.0681], ["C", 0.1667, 1.0, 0.0681], ["C", 0.3333, 0.3333, 0.0681], ["C", 0.5, 0.6667, 0.0681], ["C", 0.5, 0.1667, 0.0681], ["C", 0.6667, 0.5, 0.0681], ["C", 0.8333, 0.8333, 0.0681], ["C", 0.6667, 1.0, 0.0681], ["C", 0.8333, 0.3333, 0.0681], ["C", 0.0, 0.6667, 0.0681], ["C", 0.0, 0.1667, 0.0681], ["Si", 0.1667, 0.5, 0.1092], ["Si", 0.3333, 0.8333, 0.1092], ["Si", 0.1667, 1.0, 0.1092], ["Si", 0.3333, 0.3333, 0.1092], ["Si", 0.5, 0.6667, 0.1092], ["Si", 0.5, 0.1667, 0.1092], ["Si", 0.6667, 0.5, 0.1092], ["Si", 0.8333, 0.8333, 0.1092], ["Si", 0.6667, 1.0, 0.1092], ["Si", 0.8333, 0.3333, 0.1092], ["Si", 0.0, 0.6667, 0.1092], ["Si", 0.0, 0.1667, 0.1092], ["C", 0.1667, 0.6667, 0.1229], ["C", 0.3333, 0.0, 0.1229], ["C", 0.1667, 0.1667, 0.1229], ["C", 0.3333, 0.5, 0.1229], ["C", 0.5, 0.8333, 0.1229], ["C", 0.5, 0.3333, 0.1229], ["C", 0.6667, 0.6667, 0.1229], ["C", 0.8333, 0.0, 0.1229], ["C", 0.6667, 0.1667, 0.1229], ["C", 0.8333, 0.5, 0.1229], ["C", 0.0, 0.8333, 0.1229], ["C", 0.0, 0.3333, 0.1229], ["Si", 0.1667, 0.6667, 0.1638], ["Si", 0.3333, 0.0, 0.1638], ["Si", 0.1667, 0.1667, 0.1638], ["Si", 0.3333, 0.5, 0.1638], ["Si", 0.5, 0.8333, 0.1638], ["Si", 0.5, 0.3333, 0.1638], ["Si", 0.6667, 0.6667, 0.1638], ["Si", 0.8333, 0.0, 0.1638], ["Si", 0.6667, 0.1667, 0.1638], ["Si", 0.8333, 0.5, 0.1638], ["Si", 0.0, 0.8333, 0.1638], ["Si", 0.0, 0.3333, 0.1638], ["C", 1.0, 0.5, 0.1773], ["C", 0.1667, 0.8333, 0.1773], ["C", 0.0, 0.0, 0.1773], ["C", 0.1667, 0.3333, 0.1773], ["C", 0.3333, 0.6667, 0.1773], ["C", 0.3333, 0.1667, 0.1773], ["C", 0.5, 0.5, 0.1773], ["C", 0.6667, 0.8333, 0.1773], ["C", 0.5, 1.0, 0.1773], ["C", 0.6667, 0.3333, 0.1773], ["C", 0.8333, 0.6667, 0.1773], ["C", 0.8333, 0.1667, 0.1773], ["Si", 1.0, 0.5, 0.2184], ["Si", 0.1667, 0.8333, 0.2184], ["Si", 0.0, 0.0, 0.2184], ["Si", 0.1667, 0.3333, 0.2184], ["Si", 0.3333, 0.6667, 0.2184], ["Si", 0.3333, 0.1667, 0.2184], ["Si", 0.5, 0.5, 0.2184], ["Si", 0.6667, 0.8333, 0.2184], ["Si", 0.5, 1.0, 0.2184], ["Si", 0.6667, 0.3333, 0.2184], ["Si", 0.8333, 0.6667, 0.2184], ["Si", 0.8333, 0.1667, 0.2184], ["C", 0.1667, 0.6667, 0.2321], ["C", 0.3333, 0.0, 0.2321], ["C", 0.1667, 0.1667, 0.2321], ["C", 0.3333, 0.5, 0.2321], ["C", 0.5, 0.8333, 0.2321], ["C", 0.5, 0.3333, 0.2321], ["C", 0.6667, 0.6667, 0.2321], ["C", 0.8333, 0.0, 0.2321], ["C", 0.6667, 0.1667, 0.2321], ["C", 0.8333, 0.5, 0.2321], ["C", 0.0, 0.8333, 0.2321], ["C", 0.0, 0.3333, 0.2321], ["H", 0.1667, 0.6667, 0.2553], ["H", 0.3333, 0.0, 0.2553], ["H", 0.1667, 0.1667, 0.2553], ["H", 0.3333, 0.5, 0.2553], ["H", 0.5, 0.8333, 0.2553], ["H", 0.5, 0.3333, 0.2553], ["H", 0.6667, 0.6667, 0.2553], ["H", 0.8333, 0.0, 0.2553], ["H", 0.6667, 0.1667, 0.2553], ["H", 0.8333, 0.5, 0.2553], ["H", 0.0, 0.8333, 0.2553], ["H", 0.0, 0.3333, 0.2553], ["O", 0.3391, 0.6877, 0.6309], ["Dy", 0.4656, 1.0, 0.8586], ["O", 0.8221, 0.1619, 0.6319], ["Dy", 0.514, 0.652, 0.6595], ["O", 0.9684, 0.119, 0.7572], ["Dy", 0.9167, 0.2713, 0.735], ["O", 0.8701, 0.8196, 0.8365], ["O", 0.9669, 0.2679, 0.688], ["O", 0.9399, 0.326, 0.8411], ["O", 0.4575, 0.1987, 0.8501], ["O", 0.7182, 0.3013, 0.737], ["O", 0.6943, 0.6388, 0.6786], ["Dy", 0.0314, 0.014, 0.7254], ["O", 0.6642, 0.1275, 0.6847], ["O", 0.1736, 0.8312, 0.6298], ["O", 0.4296, 0.2838, 0.9114], ["Dy", 0.0421, 0.6279, 0.7578], ["Dy", 0.2556, 0.2775, 0.6584], ["O", 0.6936, 0.1384, 0.8646], ["O", 0.87, 0.4924, 0.6789], ["O", 0.353, 0.679, 0.9607], ["Dy", 0.3265, 0.6111, 0.7214], ["O", 0.8258, 0.9814, 0.6864], ["O", 0.2479, 0.829, 0.7354], ["O", 0.4432, 0.4718, 0.7387], ["Dy", 0.984, 0.0192, 0.8025], ["O", 0.8807, 0.4537, 0.9079], ["O", 0.5009, 0.2998, 0.6964], ["Al", 0.4658, 0.3282, 0.8751], ["O", 0.1225, 0.2643, 0.8092], ["O", 0.4465, 0.8409, 0.824], ["O", 0.0472, 0.8569, 0.6951], ["O", 0.6793, 0.3539, 0.6283], ["Dy", 0.6941, 0.3454, 0.7825], ["Dy", 0.5236, 0.1723, 0.6573], ["Al", 0.2031, 0.8438, 0.6991], ["O", 0.3247, 0.1895, 0.9649], ["O", 0.5168, 0.5046, 0.9621], ["O", 0.8431, 0.6595, 0.6278], ["Dy", 0.963, 0.3349, 0.9383], ["O", 0.1723, 0.8442, 0.9631], ["Al", 0.3176, 0.8339, 0.6495], ["Dy", 0.923, 0.8973, 0.8806], ["O", 0.6554, 0.8304, 0.9667], ["O", 0.6439, 0.4751, 0.8743], ["O", 0.9852, 0.5001, 0.6273], ["O", 0.4658, 0.4711, 0.63], ["Dy", 0.6926, 0.6064, 0.8314], ["O", 0.2197, 0.7083, 0.6799], ["Dy", 0.8368, 0.8632, 0.9432], ["Dy", 0.3309, 0.2675, 0.8166], ["Dy", 0.7146, 0.4955, 0.708], ["O", 0.4771, 0.9806, 0.6297], ["O", 0.1113, 0.9136, 0.9066], ["Dy", 0.5307, 0.0924, 0.7245], ["O", 0.3505, 0.151, 0.747], ["O", 0.5192, 0.7732, 0.6999], ["O", 0.1373, 0.3303, 0.9666], ["Al", 0.0454, 0.3798, 0.8084], ["O", 0.359, 0.3857, 0.8569], ["O", 0.7414, 0.9068, 0.9061], ["O", 0.2006, 0.5262, 0.8254], ["O", 0.6795, 0.3428, 0.9633], ["Al", 0.3087, 0.6848, 0.8068], ["O", 0.9432, 0.3972, 0.7802], ["O", 0.8239, 0.1529, 0.9639], ["O", 0.4048, 0.6572, 0.7761], ["O", 0.019, 0.0165, 0.9657], ["O", 0.0171, 0.017, 0.6312], ["Dy", 0.3147, 0.0305, 0.933], ["O", 0.0924, 0.5017, 0.728], ["Al", 0.3706, 0.2886, 0.7231], ["O", 0.1918, 0.7362, 0.7917], ["O", 0.7899, 0.0439, 0.8142], ["Al", 0.5077, 0.5655, 0.7724], ["Al", 0.8208, 0.744, 0.7606], ["O", 0.8054, 0.5735, 0.7548], ["Dy", 0.6739, 0.4788, 0.9308], ["O", 0.6799, 0.7207, 0.7846], ["Al", 0.8364, 0.1319, 0.8475], ["Dy", 0.8866, 0.8343, 0.6604], ["Dy", 0.6093, 0.9304, 0.7864], ["Al", 0.8359, 0.505, 0.6429], ["O", 0.3033, 0.4874, 0.6816], ["O", 0.008, 0.52, 0.964], ["O", 0.5245, 0.4393, 0.795], ["Dy", 0.3097, 0.3665, 0.9397], ["O", 0.3464, 0.1727, 0.63], ["O", 0.9802, 0.1172, 0.8626], ["O", 0.8335, 0.6989, 0.9106], ["O", 0.148, 0.3502, 0.6298], ["O", 0.4851, 0.0029, 0.9628], ["Dy", 0.7852, 0.3792, 0.8649], ["Al", 0.6903, 0.8878, 0.7137], ["Dy", 0.5246, 0.8638, 0.9343], ["O", 0.7867, 0.813, 0.73], ["O", 0.2062, 0.2061, 0.7042], ["Dy", 0.2786, 0.965, 0.7774], ["O", 0.1533, 0.3808, 0.9091], ["O", 0.1992, 0.0442, 0.8106], ["Dy", 0.0908, 0.477, 0.6671], ["O", 0.5314, 0.0905, 0.7813], ["O", 0.7819, 0.4749, 0.8224], ["O", 0.0077, 0.8657, 0.7666], ["O", 0.6606, 0.9931, 0.7398], ["Al", 0.8174, 0.1306, 0.6694], ["O", 0.4143, 0.9352, 0.9022], ["Dy", 0.0173, 0.6915, 0.9307], ["O", 0.6809, 0.8229, 0.6308], ["O", 0.8396, 0.6668, 0.9643], ["O", 0.3583, 0.9785, 0.6809], ["Dy", 0.1469, 0.3571, 0.8642]]}, "structure_after_r2scan": {"lattice_angstrom": [[9.228, 5.328, 0.0], [-9.228, 5.328, 0.0], [0.0, 0.0, 46.111]], "sites_fractional": [["Si", 0.9997, 0.4986, 0.5921], ["Si", 0.166, 0.8323, 0.595], ["Si", 0.0024, 0.0042, 0.5963], ["Si", 0.1636, 0.3378, 0.5945], ["Si", 0.3348, 0.668, 0.5946], ["Si", 0.333, 0.1666, 0.5953], ["Si", 0.4966, 0.4944, 0.5943], ["Si", 0.6694, 0.8295, 0.5958], ["Si", 0.496, 0.9948, 0.5941], ["Si", 0.6661, 0.3331, 0.5925], ["Si", 0.8332, 0.665, 0.5925], ["Si", 0.8304, 0.1629, 0.5959], ["C", 0.1674, 0.6664, 0.5806], ["C", 0.3317, 0.9995, 0.5809], ["C", 0.1676, 0.1699, 0.582], ["C", 0.3324, 0.5011, 0.5809], ["C", 0.5026, 0.8324, 0.5813], ["C", 0.4987, 0.3301, 0.5804], ["C", 0.6653, 0.663, 0.5807], ["C", 0.8339, 0.9989, 0.5819], ["C", 0.6643, 0.1637, 0.5816], ["C", 0.833, 0.4989, 0.5793], ["C", 0.0004, 0.8355, 0.5817], ["C", 0.9955, 0.33, 0.5805], ["Si", 0.1673, 0.6668, 0.5397], ["Si", 0.3329, 0.0002, 0.54], ["Si", 0.1668, 0.1672, 0.5403], ["Si", 0.333, 0.5005, 0.5399], ["Si", 0.5007, 0.833, 0.5401], ["Si", 0.4994, 0.3324, 0.5396], ["Si", 0.6662, 0.6661, 0.5398], ["Si", 0.8335, 0.9997, 0.5405], ["Si", 0.666, 0.1656, 0.54], ["Si", 0.833, 0.4997, 0.5389], ["Si", 0.0003, 0.8344, 0.5401], ["Si", 0.999, 0.3321, 0.5397], ["C", 0.1667, 0.5, 0.5262], ["C", 0.3333, 0.8333, 0.5262], ["C", 0.1667, 1.0, 0.5262], ["C", 0.3333, 0.3333, 0.5262], ["C", 0.5, 0.6667, 0.5262], ["C", 0.5, 0.1667, 0.5262], ["C", 0.6667, 0.5, 0.5262], ["C", 0.8333, 0.8333, 0.5262], ["C", 0.6667, 1.0, 0.5262], ["C", 0.8333, 0.3333, 0.5262], ["C", 0.0, 0.6667, 0.5262], ["C", 0.0, 0.1667, 0.5262], ["Si", 0.1667, 0.5, 0.4851], ["Si", 0.3333, 0.8333, 0.4851], ["Si", 0.1667, 1.0, 0.4851], ["Si", 0.3333, 0.3333, 0.4851], ["Si", 0.5, 0.6667, 0.4851], ["Si", 0.5, 0.1667, 0.4851], ["Si", 0.6667, 0.5, 0.4851], ["Si", 0.8333, 0.8333, 0.4851], ["Si", 0.6667, 1.0, 0.4851], ["Si", 0.8333, 0.3333, 0.4851], ["Si", 0.0, 0.6667, 0.4851], ["Si", 0.0, 0.1667, 0.4851], ["C", 0.1667, 0.6667, 0.4714], ["C", 0.3333, 0.0, 0.4714], ["C", 0.1667, 0.1667, 0.4714], ["C", 0.3333, 0.5, 0.4714], ["C", 0.5, 0.8333, 0.4714], ["C", 0.5, 0.3333, 0.4714], ["C", 0.6667, 0.6667, 0.4714], ["C", 0.8333, 0.0, 0.4714], ["C", 0.6667, 0.1667, 0.4714], ["C", 0.8333, 0.5, 0.4714], ["C", 0.0, 0.8333, 0.4714], ["C", 0.0, 0.3333, 0.4714], ["Si", 0.1667, 0.6667, 0.4305], ["Si", 0.3333, 0.0, 0.4305], ["Si", 0.1667, 0.1667, 0.4305], ["Si", 0.3333, 0.5, 0.4305], ["Si", 0.5, 0.8333, 0.4305], ["Si", 0.5, 0.3333, 0.4305], ["Si", 0.6667, 0.6667, 0.4305], ["Si", 0.8333, 0.0, 0.4305], ["Si", 0.6667, 0.1667, 0.4305], ["Si", 0.8333, 0.5, 0.4305], ["Si", 0.0, 0.8333, 0.4305], ["Si", 0.0, 0.3333, 0.4305], ["C", 1.0, 0.5, 0.417], ["C", 0.1667, 0.8333, 0.417], ["C", 0.0, 0.0, 0.417], ["C", 0.1667, 0.3333, 0.417], ["C", 0.3333, 0.6667, 0.417], ["C", 0.3333, 0.1667, 0.417], ["C", 0.5, 0.5, 0.417], ["C", 0.6667, 0.8333, 0.417], ["C", 0.5, 1.0, 0.417], ["C", 0.6667, 0.3333, 0.417], ["C", 0.8333, 0.6667, 0.417], ["C", 0.8333, 0.1667, 0.417], ["Si", 1.0, 0.5, 0.3759], ["Si", 0.1667, 0.8333, 0.3759], ["Si", 0.0, 0.0, 0.3759], ["Si", 0.1667, 0.3333, 0.3759], ["Si", 0.3333, 0.6667, 0.3759], ["Si", 0.3333, 0.1667, 0.3759], ["Si", 0.5, 0.5, 0.3759], ["Si", 0.6667, 0.8333, 0.3759], ["Si", 0.5, 1.0, 0.3759], ["Si", 0.6667, 0.3333, 0.3759], ["Si", 0.8333, 0.6667, 0.3759], ["Si", 0.8333, 0.1667, 0.3759], ["C", 0.1667, 0.6667, 0.3622], ["C", 0.3333, 0.0, 0.3622], ["C", 0.1667, 0.1667, 0.3622], ["C", 0.3333, 0.5, 0.3622], ["C", 0.5, 0.8333, 0.3622], ["C", 0.5, 0.3333, 0.3622], ["C", 0.6667, 0.6667, 0.3622], ["C", 0.8333, 0.0, 0.3622], ["C", 0.6667, 0.1667, 0.3622], ["C", 0.8333, 0.5, 0.3622], ["C", 0.0, 0.8333, 0.3622], ["C", 0.0, 0.3333, 0.3622], ["H", 0.1667, 0.6667, 0.339], ["H", 0.3333, 0.0, 0.339], ["H", 0.1667, 0.1667, 0.339], ["H", 0.3333, 0.5, 0.339], ["H", 0.5, 0.8333, 0.339], ["H", 0.5, 0.3333, 0.339], ["H", 0.6667, 0.6667, 0.339], ["H", 0.8333, 0.0, 0.339], ["H", 0.6667, 0.1667, 0.339], ["H", 0.8333, 0.5, 0.339], ["H", 0.0, 0.8333, 0.339], ["H", 0.0, 0.3333, 0.339], ["Si", 0.0021, 0.5031, 0.0001], ["Si", 0.1676, 0.8342, 0.9993], ["Si", 0.0051, 0.0051, 0.0005], ["Si", 0.1613, 0.3336, 0.0018], ["Si", 0.3368, 0.6688, 0.997], ["Si", 0.332, 0.1703, 0.0005], ["Si", 0.5038, 0.5004, 0.9984], ["Si", 0.6654, 0.8337, 0.0023], ["Si", 0.4979, 0.0016, 0.999], ["Si", 0.6691, 0.3324, 0.9989], ["Si", 0.8357, 0.6645, 0.0008], ["Si", 0.8294, 0.1618, 0.9994], ["C", 0.1704, 0.6685, 0.0126], ["C", 0.3323, 0.0021, 0.013], ["C", 0.1676, 0.1703, 0.0147], ["C", 0.3357, 0.5014, 0.0119], ["C", 0.4984, 0.8349, 0.0134], ["C", 0.5025, 0.3348, 0.0128], ["C", 0.6676, 0.6657, 0.0133], ["C", 0.8346, 0.9997, 0.0141], ["C", 0.665, 0.1652, 0.013], ["C", 0.8344, 0.4992, 0.0138], ["C", 0.0013, 0.8339, 0.0133], ["C", 0.9953, 0.3331, 0.0139], ["Si", 0.1678, 0.6671, 0.054], ["Si", 0.3332, 0.0003, 0.0543], ["Si", 0.1668, 0.1671, 0.0551], ["Si", 0.3343, 0.5007, 0.0539], ["Si", 0.499, 0.8336, 0.0543], ["Si", 0.5005, 0.3338, 0.0541], ["Si", 0.6665, 0.6657, 0.0545], ["Si", 0.8337, 0.0003, 0.0547], ["Si", 0.6662, 0.1662, 0.0541], ["Si", 0.8335, 0.4995, 0.0546], ["Si", 0.0002, 0.8332, 0.0544], ["Si", 0.9984, 0.3331, 0.0546], ["C", 0.1667, 0.5, 0.0681], ["C", 0.3333, 0.8333, 0.0681], ["C", 0.1667, 1.0, 0.0681], ["C", 0.3333, 0.3333, 0.0681], ["C", 0.5, 0.6667, 0.0681], ["C", 0.5, 0.1667, 0.0681], ["C", 0.6667, 0.5, 0.0681], ["C", 0.8333, 0.8333, 0.0681], ["C", 0.6667, 1.0, 0.0681], ["C", 0.8333, 0.3333, 0.0681], ["C", 0.0, 0.6667, 0.0681], ["C", 0.0, 0.1667, 0.0681], ["Si", 0.1667, 0.5, 0.1092], ["Si", 0.3333, 0.8333, 0.1092], ["Si", 0.1667, 1.0, 0.1092], ["Si", 0.3333, 0.3333, 0.1092], ["Si", 0.5, 0.6667, 0.1092], ["Si", 0.5, 0.1667, 0.1092], ["Si", 0.6667, 0.5, 0.1092], ["Si", 0.8333, 0.8333, 0.1092], ["Si", 0.6667, 1.0, 0.1092], ["Si", 0.8333, 0.3333, 0.1092], ["Si", 0.0, 0.6667, 0.1092], ["Si", 0.0, 0.1667, 0.1092], ["C", 0.1667, 0.6667, 0.1229], ["C", 0.3333, 0.0, 0.1229], ["C", 0.1667, 0.1667, 0.1229], ["C", 0.3333, 0.5, 0.1229], ["C", 0.5, 0.8333, 0.1229], ["C", 0.5, 0.3333, 0.1229], ["C", 0.6667, 0.6667, 0.1229], ["C", 0.8333, 0.0, 0.1229], ["C", 0.6667, 0.1667, 0.1229], ["C", 0.8333, 0.5, 0.1229], ["C", 0.0, 0.8333, 0.1229], ["C", 0.0, 0.3333, 0.1229], ["Si", 0.1667, 0.6667, 0.1638], ["Si", 0.3333, 0.0, 0.1638], ["Si", 0.1667, 0.1667, 0.1638], ["Si", 0.3333, 0.5, 0.1638], ["Si", 0.5, 0.8333, 0.1638], ["Si", 0.5, 0.3333, 0.1638], ["Si", 0.6667, 0.6667, 0.1638], ["Si", 0.8333, 0.0, 0.1638], ["Si", 0.6667, 0.1667, 0.1638], ["Si", 0.8333, 0.5, 0.1638], ["Si", 0.0, 0.8333, 0.1638], ["Si", 0.0, 0.3333, 0.1638], ["C", 1.0, 0.5, 0.1773], ["C", 0.1667, 0.8333, 0.1773], ["C", 0.0, 0.0, 0.1773], ["C", 0.1667, 0.3333, 0.1773], ["C", 0.3333, 0.6667, 0.1773], ["C", 0.3333, 0.1667, 0.1773], ["C", 0.5, 0.5, 0.1773], ["C", 0.6667, 0.8333, 0.1773], ["C", 0.5, 1.0, 0.1773], ["C", 0.6667, 0.3333, 0.1773], ["C", 0.8333, 0.6667, 0.1773], ["C", 0.8333, 0.1667, 0.1773], ["Si", 1.0, 0.5, 0.2184], ["Si", 0.1667, 0.8333, 0.2184], ["Si", 0.0, 0.0, 0.2184], ["Si", 0.1667, 0.3333, 0.2184], ["Si", 0.3333, 0.6667, 0.2184], ["Si", 0.3333, 0.1667, 0.2184], ["Si", 0.5, 0.5, 0.2184], ["Si", 0.6667, 0.8333, 0.2184], ["Si", 0.5, 1.0, 0.2184], ["Si", 0.6667, 0.3333, 0.2184], ["Si", 0.8333, 0.6667, 0.2184], ["Si", 0.8333, 0.1667, 0.2184], ["C", 0.1667, 0.6667, 0.2321], ["C", 0.3333, 0.0, 0.2321], ["C", 0.1667, 0.1667, 0.2321], ["C", 0.3333, 0.5, 0.2321], ["C", 0.5, 0.8333, 0.2321], ["C", 0.5, 0.3333, 0.2321], ["C", 0.6667, 0.6667, 0.2321], ["C", 0.8333, 0.0, 0.2321], ["C", 0.6667, 0.1667, 0.2321], ["C", 0.8333, 0.5, 0.2321], ["C", 0.0, 0.8333, 0.2321], ["C", 0.0, 0.3333, 0.2321], ["H", 0.1667, 0.6667, 0.2553], ["H", 0.3333, 0.0, 0.2553], ["H", 0.1667, 0.1667, 0.2553], ["H", 0.3333, 0.5, 0.2553], ["H", 0.5, 0.8333, 0.2553], ["H", 0.5, 0.3333, 0.2553], ["H", 0.6667, 0.6667, 0.2553], ["H", 0.8333, 0.0, 0.2553], ["H", 0.6667, 0.1667, 0.2553], ["H", 0.8333, 0.5, 0.2553], ["H", 0.0, 0.8333, 0.2553], ["H", 0.0, 0.3333, 0.2553], ["O", 0.3402, 0.6829, 0.631], ["Dy", 0.4651, 0.9788, 0.8585], ["O", 0.8229, 0.1575, 0.6311], ["Dy", 0.5072, 0.6364, 0.6591], ["O", 0.9717, 0.0951, 0.758], ["Dy", 0.92, 0.2398, 0.7335], ["O", 0.8639, 0.7908, 0.8371], ["O", 0.9766, 0.2417, 0.6847], ["O", 0.9375, 0.2977, 0.8409], ["O", 0.4709, 0.1809, 0.8492], ["O", 0.7319, 0.282, 0.7372], ["O", 0.6867, 0.6202, 0.6799], ["Dy", 0.0606, 0.9935, 0.7316], ["O", 0.6685, 0.1254, 0.6838], ["O", 0.175, 0.8297, 0.6301], ["O", 0.429, 0.2646, 0.9105], ["Dy", 0.0404, 0.601, 0.7553], ["Dy", 0.189, 0.2173, 0.6593], ["O", 0.693, 0.113, 0.8656], ["O", 0.8667, 0.4799, 0.6793], ["O", 0.3536, 0.6789, 0.9613], ["Dy", 0.328, 0.5633, 0.7218], ["O", 0.8037, 0.9572, 0.6843], ["O", 0.2195, 0.8243, 0.7356], ["O", 0.4487, 0.4486, 0.7398], ["Dy", 0.982, 0.9895, 0.8058], ["O", 0.8827, 0.4405, 0.9076], ["O", 0.5035, 0.2647, 0.7037], ["Al", 0.4658, 0.3046, 0.8738], ["O", 0.1243, 0.2397, 0.8095], ["O", 0.4379, 0.8244, 0.8218], ["O", 0.051, 0.8588, 0.6928], ["O", 0.678, 0.345, 0.6289], ["Dy", 0.7046, 0.3239, 0.7822], ["Dy", 0.5153, 0.1672, 0.6578], ["Al", 0.1991, 0.8325, 0.6979], ["O", 0.3236, 0.178, 0.9649], ["O", 0.5113, 0.4959, 0.9614], ["O", 0.8408, 0.6518, 0.6283], ["Dy", 0.9687, 0.3277, 0.9381], ["O", 0.1682, 0.8358, 0.9634], ["Al", 0.3174, 0.8264, 0.649], ["Dy", 0.9199, 0.873, 0.8808], ["O", 0.6595, 0.8286, 0.9668], ["O", 0.6436, 0.4531, 0.8742], ["O", 0.986, 0.4965, 0.6278], ["O", 0.4833, 0.4781, 0.6289], ["Dy", 0.6908, 0.5757, 0.8316], ["O", 0.215, 0.6974, 0.6792], ["Dy", 0.8375, 0.8528, 0.9432], ["Dy", 0.3299, 0.2384, 0.813], ["Dy", 0.7107, 0.4764, 0.7089], ["O", 0.4767, 0.9802, 0.6302], ["O", 0.1065, 0.898, 0.9078], ["Dy", 0.5429, 0.0748, 0.7231], ["O", 0.3088, 0.1338, 0.7555], ["O", 0.5154, 0.7451, 0.7044], ["O", 0.1439, 0.3319, 0.9666], ["Al", 0.0454, 0.3546, 0.8082], ["O", 0.359, 0.3563, 0.8541], ["O", 0.7447, 0.8934, 0.9054], ["O", 0.1975, 0.5021, 0.8263], ["O", 0.6775, 0.3369, 0.9637], ["Al", 0.3059, 0.6571, 0.8066], ["O", 0.9459, 0.3712, 0.7795], ["O", 0.8249, 0.152, 0.9641], ["O", 0.4044, 0.6258, 0.7777], ["O", 0.0164, 0.0138, 0.9654], ["O", 0.0127, 0.0147, 0.6324], ["Dy", 0.3124, 0.0164, 0.9334], ["O", 0.0945, 0.4754, 0.7267], ["Al", 0.3667, 0.2622, 0.7267], ["O", 0.1888, 0.701, 0.7892], ["O", 0.7825, 0.0162, 0.8143], ["Al", 0.5136, 0.5442, 0.7733], ["Al", 0.8233, 0.7243, 0.7613], ["O", 0.8048, 0.5521, 0.7551], ["Dy", 0.6683, 0.4654, 0.9306], ["O", 0.6806, 0.703, 0.7841], ["Al", 0.8325, 0.1048, 0.8476], ["Dy", 0.8778, 0.8203, 0.6613], ["Dy", 0.6089, 0.9057, 0.7853], ["Al", 0.8347, 0.4968, 0.6432], ["O", 0.2965, 0.4622, 0.6809], ["O", 0.007, 0.5111, 0.9642], ["O", 0.5352, 0.42, 0.7952], ["Dy", 0.3066, 0.345, 0.9393], ["O", 0.3366, 0.1703, 0.6315], ["O", 0.9793, 0.0875, 0.8602], ["O", 0.8281, 0.681, 0.9109], ["O", 0.1515, 0.3496, 0.6298], ["O", 0.4848, 0.9969, 0.963], ["Dy", 0.7834, 0.3537, 0.8653], ["Al", 0.6949, 0.8633, 0.7143], ["Dy", 0.5224, 0.8552, 0.9353], ["O", 0.804, 0.8001, 0.73], ["O", 0.2083, 0.1892, 0.7065], ["Dy", 0.2766, 0.9345, 0.7801], ["O", 0.1498, 0.3521, 0.9079], ["O", 0.1988, 0.0116, 0.8149], ["Dy", 0.0915, 0.4659, 0.6666], ["O", 0.529, 0.0669, 0.7783], ["O", 0.7885, 0.4523, 0.8229], ["O", 0.0046, 0.84, 0.7714], ["O", 0.6751, 0.9801, 0.7393], ["Al", 0.8117, 0.1134, 0.6676], ["O", 0.4095, 0.9193, 0.9024], ["Dy", 0.0131, 0.6772, 0.9314], ["O", 0.6763, 0.8138, 0.631], ["O", 0.8382, 0.6586, 0.9645], ["O", 0.3632, 0.9663, 0.6819], ["Dy", 0.1473, 0.3266, 0.8628]]}, "definitions": "The barrier for holes is the channel's valence edge less the insulator's, and that for electrons is the insulator's conduction edge less the channel's. By our own rule, the glass's valence edge passes over one filled level for every 20 anions, which in oxides usually puts it 0.2 to 0.7 eV under the highest, and with nitrogen can put it further. Its conduction edge passes over up to as many empty levels that are spread over fewer than ten atoms.", "run_times": ["r²SCAN and HSE06 on the channel's crystal in our DFT code (8 atoms): 8 s on 16 vCPUs (Intel Xeon).", "melt, quench and vibrations of the glass with PET-MAD, 6 runs (100 atoms): 2,122 to 2,897 s each on 4 vCPUs (AMD EPYC).", "r²SCAN relaxation of the glass in our DFT code, 6 runs (100 atoms): 100 to 454 s each on 16 vCPUs (AMD EPYC, Intel Xeon).", "levels of the glass in our DFT code, once with HSE06 and twice with dielectric-dependent PBE0, 6 runs (100 atoms): 165 to 415 s each on 16 vCPUs (AMD EPYC, Intel Xeon).", "melt and quench of the insulator on the channel with PET-MAD, 10 runs (280 atoms): 1,299 to 1,603 s each on 16 vCPUs (AMD EPYC).", "r²SCAN relaxation of the stack in our DFT code, 10 runs (376 atoms): 201 to 516 s each on 16 vCPUs (AMD EPYC, Intel Xeon)."]}